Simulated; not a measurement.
{"material": "VIr3", "space_group": "Pm-3m (221)", "method": "Plane-wave PAW DFT in our DFT code, on a perfect, fully ordered crystal, which may really be disordered, or stable only at another pressure or temperature. The main method, r²SCAN, relaxed it at 0 K within its space group, and searched its primitive cell for a lower electronic or magnetic state. Its Fermi surface is in r²SCAN, PBEsol, LAK (the meta-GGA of Lebeda, Aschebrock and Kümmel), HSE06 and r²SCAN with spin–orbit coupling, all from that structure and any moments, with no further search. Spin–orbit coupling is left out unless it's named. The interpolated bands were cut into sheets at a row of energies, for a thermal mean at 295 K, and Chambers's formula was summed over the electrons' semiclassical orbits on them, without magnetic breakdown. Except in any section on phonons, the scattering isn't calculated. Every state is assumed to have either the same mean free path λ or the same relaxation time, whose size then cancels from the weak-field Hall coefficient.", "definitions": "The Hall tensor R is that of E = (R B) × J, and is negative for electrons. Its mean is a third of its trace. The Hall density is 1/|eR|, from that mean, and counts the carriers only for a single round pocket. ρλ is the resistivity times an equal path, and its mean is that of the mean conductivity. The Hall mobility is the size of the mean R over the mean resistivity, so in an anisotropic metal it mixes directions. It's left out where the anisotropy is extreme, or puts it above the mobility for every choice of axes. The ballistic conductance is per area of the named plane. x lies along a, y in the plane of a and b, and z at right angles to both.", "tests": "Our tests, as shares of a Hall tensor's largest component (or of 0.5e-10 m³/C, if that is more), for assumed scattering: in the main method, finer meshes and sheets moved about 4,000 metals' tensors at 0 K by a median 0.3%, about one in 100 by over 10%, and the worst by 56%. Our own sum over the triangles stands in for the orbits where the usual sheets failed, where ρλ differs over tenfold between directions, or where the tensors at 0 and 295 K lie very far apart. In PBEsol, VASP with BoltzTraP2 repeated 131 cells of up to 8 atoms within a median 2.5% for equal paths and 5% for equal times, though a tenth were over about 20% off, and the worst 73%. The finer settings moved the mean transverse magnetoresistance at 100 T nm by a median 0.3% of itself and up to 20%, where it's over 0.001%. HSE06's k-mesh is twice as coarse as the others', and neither it nor the phonons' meshes were tested.", "lab_check": "Our Hall coefficients missed their lab check, which was fixed beforehand for equal paths. In 15 nonmagnetic compounds at room temperature, two of them silicides and none an aluminide, the main method's differed from the measured ones by a median 59%, with one sign wrong, and 5 of 14 elements' signs were wrong too. For equal times the compounds' differed by 57%, with no sign wrong. With the phonons' own scattering they differed by 39%, with no sign wrong, in the 14 that gave a value. Most of the measurements are of films or were read off figures, and three doubtful ones were left out. Other studies of three of our worst misses, which we looked for only afterwards, differ from those used by up to tenfold and lie nearer to ours, so these figures may overstate our errors up to twofold.", "series": ["Crystals in Pm-3m with 3 Ir and 1 X in the primitive cell: Hall coefficients"], "doubts": ["Some of these results are doubtful; see the notes after them."], "with_the_phonons'_scattering": {"method": "The linearised Boltzmann equation was solved at 295 K, at each functional's own 0 K lattice and without spin–orbit coupling, with harmonic phonons and their couplings from density-functional perturbation theory. It leaves out thermal expansion, anharmonicity, defects and all other scattering. The mean free path is ρλ over the resistivity, averaged over three axes.", "by_method": {"r²SCAN": {"Hall_coefficient_1e-10_m3_C": 3.32, "resistivity_uohm_cm": 10.7, "mean_free_path_nm": 9.98, "Hall_mobility_cm2_V_s": 31.0, "cell_lengths_A": [3.81, 3.81, 3.81]}, "PBEsol": {"Hall_coefficient_1e-10_m3_C": 2.97, "resistivity_uohm_cm": 11.1, "mean_free_path_nm": 9.24, "Hall_mobility_cm2_V_s": 27.0, "cell_lengths_A": [3.794, 3.794, 3.794]}, "RPBE": {"Hall_coefficient_1e-10_m3_C": 3.28, "resistivity_uohm_cm": 12.6, "mean_free_path_nm": 8.53, "Hall_mobility_cm2_V_s": 26.0, "cell_lengths_A": [3.851, 3.851, 3.851]}}, "the_resistivity's_lab_check": "This method missed its lab check. At room temperature the main method differed from the measured phonon-limited resistivities of 10 compounds by a factor of 1.6 on average (7 too low). Studies of one compound can differ by 70%. It differed from 16 less certain values, most of which include defects' resistance, by a factor of 1.9 on average (15 too low)."}, "Hall_coefficient_at_295_K_for_assumed_scattering_1e-10_m3_C": {"r²SCAN": {"equal_mean_free_paths": 0.309, "equal_relaxation_times": 3.2}, "PBEsol": {"equal_mean_free_paths": 0.526, "equal_relaxation_times": 3.19}, "LAK": {"equal_mean_free_paths": 0.189, "equal_relaxation_times": 3.34}, "HSE06": {"equal_mean_free_paths": -0.391, "equal_relaxation_times": 3.0}, "r²SCAN with spin–orbit coupling": {"equal_mean_free_paths": 0.23, "equal_relaxation_times": 3.25}}, "its_mean_for_equal_paths": {"sign": "The methods disagree on its sign.", "range_across_methods_1e-10_m3_C": 0.917, "as_percent_of_their_mean_size": 280.0, "equal_times_give_the_opposite_sign_in": ["HSE06"]}, "from_that_mean": {"r²SCAN": {"sign": "as of holes", "Hall_density_1e22_per_cm3": 20.2, "Hall_density_per_atom": 2.79, "Hall_mobility_for_each_nm_of_path_cm2_V_s": 0.288}, "PBEsol": {"sign": "as of holes", "Hall_density_1e22_per_cm3": 11.9, "Hall_density_per_atom": 1.64, "Hall_mobility_for_each_nm_of_path_cm2_V_s": 0.508}, "LAK": {"sign": "as of holes", "Hall_density_1e22_per_cm3": 33.0, "Hall_density_per_atom": 4.56, "Hall_mobility_for_each_nm_of_path_cm2_V_s": 0.17}, "r²SCAN with spin–orbit coupling": {"sign": "as of holes", "Hall_density_1e22_per_cm3": 27.1, "Hall_density_per_atom": 3.75, "Hall_mobility_for_each_nm_of_path_cm2_V_s": 0.207}}, "by_band_in_r²SCAN_for_equal_paths": {"about": "The bands near the Fermi level, upwards in energy, but for those with next to no part. Two that a screw axis sticks together on a face of the zone count as one.", "bands": [{"percent_of_the_conductivity": 5.7, "part_of_the_mean_Hall_coefficient_1e-10_m3_C": 0.366}, {"percent_of_the_conductivity": 6.1, "part_of_the_mean_Hall_coefficient_1e-10_m3_C": 0.38}, {"percent_of_the_conductivity": 11.6, "part_of_the_mean_Hall_coefficient_1e-10_m3_C": 0.532}, {"percent_of_the_conductivity": 23.3, "part_of_the_mean_Hall_coefficient_1e-10_m3_C": 1.08}, {"percent_of_the_conductivity": 53.4, "part_of_the_mean_Hall_coefficient_1e-10_m3_C": -2.04}]}, "magnetoresistance": {"about": "The rise of the resistivity in a field, in % and to no finer than 0.001, for equal paths. It depends only on the field times the path. A mean is over fields and currents along x, y and z. These values have no lab check.", "transverse_mean": {"r²SCAN": {"100 T nm": 0.57, "1000 T nm": 25.0}, "PBEsol": {"100 T nm": 0.69, "1000 T nm": 27.0}, "LAK": {"100 T nm": 0.57, "1000 T nm": 26.0}, "HSE06": {"100 T nm": 0.51, "1000 T nm": 26.0}, "r²SCAN with spin–orbit coupling": {"100 T nm": 0.61, "1000 T nm": 27.0}}, "longitudinal_mean": {"r²SCAN": {"100 T nm": 0.098, "1000 T nm": 2.5}, "PBEsol": {"100 T nm": 0.16, "1000 T nm": 3.2}, "LAK": {"100 T nm": 0.089, "1000 T nm": 2.4}, "HSE06": {"100 T nm": 0.079, "1000 T nm": 2.1}, "r²SCAN with spin–orbit coupling": {"100 T nm": 0.11, "1000 T nm": 2.7}}}, "Fermi_surface": {"r²SCAN": {"rho_lambda_1e-16_ohm_m2": 10.7, "mean_speed_1e5_m_s": 6.85, "ballistic_conductance_1e15_S_m2": {"(001)": 0.714, "(110)": 0.689, "(111)": 0.704}}, "PBEsol": {"rho_lambda_1e-16_ohm_m2": 10.4, "mean_speed_1e5_m_s": 6.39, "ballistic_conductance_1e15_S_m2": {"(001)": 0.74, "(110)": 0.714, "(111)": 0.729}}, "LAK": {"rho_lambda_1e-16_ohm_m2": 11.1, "mean_speed_1e5_m_s": 6.91, "ballistic_conductance_1e15_S_m2": {"(001)": 0.688, "(110)": 0.665, "(111)": 0.68}}, "HSE06": {"rho_lambda_1e-16_ohm_m2": 11.4, "mean_speed_1e5_m_s": 8.12, "ballistic_conductance_1e15_S_m2": {"(001)": 0.668, "(110)": 0.651, "(111)": 0.668}}, "r²SCAN with spin–orbit coupling": {"rho_lambda_1e-16_ohm_m2": 11.1, "mean_speed_1e5_m_s": 6.33, "ballistic_conductance_1e15_S_m2": {"(001)": 0.69, "(110)": 0.664, "(111)": 0.68}}}, "at_0_K": {"Hall_coefficient_1e-10_m3_C": {"r²SCAN": {"equal_mean_free_paths": 0.338, "equal_relaxation_times": 3.18}}, "largest_change_of_a_component_with_finer_meshes_and_sheets_in_r²SCAN": {"equal_mean_free_paths": {"1e-10_m3_C": 0.001, "percent_of_the_largest_component": 0.3}, "equal_relaxation_times": {"1e-10_m3_C": 0.006, "percent_of_the_largest_component": 0.2}}}, "copper_calculated_likewise": {"Hall_coefficient_at_295_K_1e-10_m3_C": {"with_the_phonons'_scattering": {"r²SCAN": -0.399, "PBEsol": -0.389, "RPBE": -0.477}, "equal_mean_free_paths": {"r²SCAN": -0.357, "PBEsol": -0.358, "LAK": -0.35, "HSE06": -0.375}, "equal_relaxation_times": {"r²SCAN": -0.452, "PBEsol": -0.453, "LAK": -0.444, "HSE06": -0.472}}, "transverse_magnetoresistance_at_100_T_nm_percent": {"r²SCAN": 0.027, "PBEsol": 0.027, "LAK": 0.027, "HSE06": 0.028}}, "structure_in_r²SCAN": {"conventional_cell": {"lengths_A": [3.81, 3.81, 3.81], "angles_deg": [90.0, 90.0, 90.0]}, "primitive_vectors_A": [[3.81, 0.0, 0.0], [0.0, 3.81, 0.0], [0.0, 0.0, 3.81]], "fractional_sites": [["V", 0.0, 0.0, 0.0], ["Ir", 0.0, 0.5, 0.5], ["Ir", 0.5, 0.0, 0.5], ["Ir", 0.5, 0.5, 0.0]]}, "notes_on_the_results": {"doubts": ["In HSE06 the program warned of a possible lower state, with a gap or unpaired spins, though true metals can get that warning too. None was searched for.", "In r²SCAN its bands' parts of the mean Hall coefficient for equal paths nearly cancel, so unequal scattering could change even its sign."]}, "run_times": ["r²SCAN relaxation of the crystal, with a search for lower electronic states, in our DFT code (4 atoms): 51 s on 32 vCPUs (Intel Xeon).", "r²SCAN Fermi sheets at 295 K, with their orbits in a magnetic field, in our DFT code (4 atoms): 121 s on 16 vCPUs (Intel Xeon).", "r²SCAN Fermi sheets at 0 K, with their orbits in a magnetic field, in our DFT code, 2 runs (4 atoms): 6 to 20 s each on 16 vCPUs (AMD EPYC, AMD EPYC 9755).", "PBEsol Fermi sheets at 295 K, with their orbits in a magnetic field, in our DFT code (4 atoms): 160 s on 16 vCPUs (AMD EPYC 9755).", "LAK Fermi sheets at 295 K, with their orbits in a magnetic field, in our DFT code (4 atoms): 36 s on 16 vCPUs (AMD EPYC).", "HSE06 Fermi sheets at 295 K, with their orbits in a magnetic field, in our DFT code (4 atoms): 54 s on 16 vCPUs (Intel Xeon).", "r²SCAN with spin–orbit coupling Fermi sheets at 295 K, with their orbits in a magnetic field, in our DFT code (4 atoms): 107 s on 16 vCPUs (AMD EPYC 9755).", "r²SCAN phonons and their Hall coefficient, in our DFT code (4 atoms): 381 s on 32 vCPUs (AMD EPYC).", "PBEsol relaxation of the crystal, with a search for lower electronic states, in our DFT code (4 atoms): 20 s on 32 vCPUs (Intel Xeon).", "PBEsol phonons and their Hall coefficient, in our DFT code (4 atoms): 527 s on 32 vCPUs (AMD EPYC).", "RPBE relaxation of the crystal, with a search for lower electronic states, in our DFT code (4 atoms): 32 s on 32 vCPUs (Intel Xeon).", "RPBE phonons and their Hall coefficient, in our DFT code (4 atoms): 1,080 s on 32 vCPUs (Intel Xeon)."]}